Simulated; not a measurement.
{"formula": "Cu2InAlSeS3", "space_group": "P1", "property": "effective masses", "method": {"name": "r²SCAN without spin–orbit coupling or phonons, as the bare bands' conductivity masses, averaged over each edge's carriers at 300 K", "program": "The DFT code and BoltzTraP2 26.3.1"}, "notes": ["A carrier's mass is the harmonic mean over directions.", "The distance to the next band is the least at one k-point, among the states within 0.1 eV of the edge.", "The remaining notes are on the crystal's structure and ground state.", "r²SCAN puts Cu's and Ag's filled d levels too high, so such a compound's gap is typically 0.6 to 1.1 eV too narrow, and can close."], "caution": "Some of these results are doubtful; see the notes after them.", "values": {"electron_mass_mₑ": 0.19, "electron_masses_by_direction_mₑ": {"at 20° from b": 0.18, "at 24° from a": 0.19, "at 17° from the normal to the ab plane": 0.21}, "electron_density_of_states_mass_mₑ": 0.18, "effective_density_of_conduction_states_at_300_K_per_cm3": 2e+18, "conduction_bottom_at": "Γ", "distance_to_the_next_conduction_band_eV": 1.28, "hole_mass_mₑ": 1.1, "hole_masses_by_direction_mₑ": {"at 43° from the normal to the ac plane": 0.53, "at 36° from b": 1.8, "at 30° from the normal to the bc plane": 3.4}, "hole_density_of_states_mass_mₑ": 1.8, "effective_density_of_valence_states_at_300_K_per_cm3": 5.9e+19, "valence_top_at": "Γ", "distance_to_the_next_valence_band_eV": 0.03}, "structure": {"cell": {"a": 5.475, "b": 5.48, "c": 6.693, "alpha": 113.85, "beta": 114.16, "gamma": 90.2}, "sites": [["Cu", "1a", 0, 0, 0], ["Cu", "1a", 0.2051, 0.7333, 0.4713], ["In", "1a", 0.7318, 0.26, 0.4843], ["Al", "1a", 0.4743, 0.516, 0.9921], ["Se", "1a", 0.5915, 0.1205, 0.7517], ["S", "1a", 0.1282, 0.6495, 0.753], ["S", "1a", 0.337, 0.392, 0.2228], ["S", "1a", 0.8527, 0.857, 0.2225]], "relaxed_in": "r²SCAN", "starting_structure": "a calculated one from the Open Quantum Materials Database"}, "ground_state": {"method": "r²SCAN", "program": "dft", "energy_above_hull_meV_per_atom": 25, "magnetic_order": "none"}, "notes_on_the_results": {"notes": ["The gap of these bands, 1.03 eV, is well under HSE06's with spin–orbit coupling, 1.87, so a light band's mass is probably too light."], "on_the_method": {"known_error": "These bands' gap is far from HSE06's, which our tests don't cover, and a light band's mass can then be off by a factor of two or more."}}, "run_times": {"this_property": ["r²SCAN single point with band energies, 5 runs (8 atoms, 72 k-points): from 9 s (bands at 264 k-points) to 18 s (bands at 320 k-points) on 16 vCPUs, summing to 64 s.", "BoltzTraP2, band interpolation and Boltzmann transport (8 atoms, 4 bands, 702 irreducible k-points): 17 s on 4 vCPUs (AMD EPYC).", "Together these used 18 vCPU-minutes."]}}